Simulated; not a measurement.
{"formula": "CuZn2AlS4", "space_group": "I-42m", "property": "dielectric response", "method": {"name": "r²SCAN perturbation theory, at 0 K", "program": "dft", "known_error": "In our tests against measurements, in r²SCAN, electronic permittivities over 5, in transition metals' compounds, were typically 16% too high (12 crystals), and static ones under 20 in those compounds were 13% off (10, mostly measured at room temperature)."}, "notes": ["Our six compounds of Cu had electronic permittivities 15 to 38% too high.", "The indices and the reflectance, at normal incidence, hold well below the gap and above the vibrations, and the polarisability is by Clausius and Mossotti's relation. A single permittivity is a mean over directions, and the single index and the reflectance follow from the mean electronic permittivity. The principal indices are listed lowest first, and the birefringence is their spread.", "Tensors have x along a and y in the plane of a and b, and a Born tensor is that of the atom at its site's listed position, with a row for each direction of the field.", "The listed frequencies are harmonic, at Γ and transverse, with each degenerate set given once. Stability away from Γ wasn't calculated.", "The static permittivity is for a cell that keeps its shape, so it leaves out any part from a piezoelectric strain.", "The remaining notes are on the crystal's structure and ground state.", "r²SCAN puts Cu's and Ag's filled d levels too high, so such a compound's gap is typically 0.6 to 1.1 eV too narrow, and can close."], "structure": {"cell": {"a": 5.342, "c": 10.63}, "sites": [["Cu", "2a", 0, 0, 0], ["Zn", "4d", 0, 0.5, 0.25], ["Al", "2b", 0, 0, 0.5], ["S", "8i", 0.2463, 0.2463, 0.3786]], "relaxed_in": "r²SCAN", "starting_structure": "a calculated one, made by putting other elements into a structure from the Materials Project or the Crystallography Open Database and relaxing it with the learned potential PET-OMat"}, "values": {"static_permittivity": 8.3, "electronic_permittivity": 5.72, "ionic_permittivity": 2.58, "refractive_index": 2.39, "principal_refractive_indices": [2.386, 2.396, 2.396], "birefringence": 0.01, "reflectance_below_the_gap": 0.168, "electronic_polarisability_Å3_per_formula_unit": 22.1, "static_permittivity_tensor": [[8.29, 0, 0], [0, 8.29, 0], [0, 0, 8.32]], "electronic_permittivity_tensor": [[5.74, 0, 0], [0, 5.74, 0], [0, 0, 5.69]], "born_charges_e": [{"site": "Cu", "mean": 0.63, "tensor": [[0.67, 0, 0], [0, 0.67, 0], [0, 0, 0.57]]}, {"site": "Zn", "mean": 2.02, "tensor": [[1.99, -0.02, 0], [0.02, 1.99, 0], [0, 0, 2.09]]}, {"site": "Al", "mean": 2.62, "tensor": [[2.63, 0, 0], [0, 2.63, 0], [0, 0, 2.59]]}, {"site": "S", "mean": -1.82, "tensor": [[-1.82, 0.09, 0.35], [0.09, -1.82, 0.35], [0.35, 0.35, -1.83]]}], "infrared_active_frequencies_cm-1": [87, 111, 136, 189, 243, 271, 294, 301, 432, 435], "permittivity_that_each_adds": [0.06, 0.01, 0.06, 0.3, 0.17, 0.44, 0.05, 0.73, 0.5, 0.25], "other_optical_frequencies_cm-1": [103, 300, 303, 342, 355], "highest_polar_longitudinal_frequency_cm-1": 468}, "ground_state": {"method": "r²SCAN", "program": "dft", "energy_above_hull_meV_per_atom": 1, "magnetic_order": "none"}, "notes_on_the_results": {"notes": ["Of the 2.58 that the ions add to the mean permittivity, 0.73 comes from the vibration at 301 cm⁻¹ (kinetic energy 79% S and 19% Zn), 0.50 from that at 432 cm⁻¹ (59% Al and 41% S) and 0.44 from that at 271 cm⁻¹ (77% S). The lowest vibration that adds 0.1 or more is at 189 cm⁻¹ (31% S, 28% Zn, 27% Cu and 14% Al), and adds 0.30. The polar vibrations' mean frequency, weighted by what each adds and taken over inverse squares, is 274 cm⁻¹. That leaves out those under 136 cm⁻¹, which together add only 0.07.", "The lowest optical vibration's kinetic energy is 51% Cu, 33% Zn and 15% S, and the highest one's 56% Al and 44% S."]}, "run_times": {"this_property": ["r²SCAN DFPT Γ-point phonons, permittivity and Born charges with their ground state (8 atoms, 5×5×5 k-mesh, 6×6×6 k-mesh for the field's response in a reduced basis): 67 s on 16 vCPUs (AMD EPYC)."]}}